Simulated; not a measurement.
{"formula": "Rh", "space_group": "Fm-3m", "property": "sound speeds, the Debye temperature, and rough estimates of the thermal conductivity", "method": {"name": "Christoffel's equation for sound, starting from the crystal as relaxed in LAK", "program": "VASP 6.6.1", "run_in": "LAK", "by_quantity": ["Debye temperature, longitudinal speed of sound, transverse speed of sound: LAK, from the elastic constants"], "in_general": "The elastic constants, from strained cells in the ground state's own method, give the speeds and the Debye temperature. Cahill's model gives the conductivity of a glass, and Slack's formula a rough one for the crystal, with no scattering calculated and the anharmonicity guessed from Poisson's ratio. In our test on 51 measured crystals, with r²SCAN's elastic constants, Slack's was typically off by a factor of 2.6, either way. The ground state's own program gives the stresses. Our own scripts fit the elastic constants to them, and apply the published formulas."}, "values": {"longitudinal_sound_speed_of_a_polycrystal_in_km/s": 5.81, "shear_sound_speed_of_a_polycrystal_in_km/s": 3.33, "Debye_mean_of_the_sound_speeds_in_km/s": 3.69, "highest_sound_speed_in_any_direction_in_km/s": 6.07, "lowest_sound_speed_in_any_direction_in_km/s": 2.89, "acoustic_impedance_of_a_polycrystal_in_MRayl": 68.5, "Debye_temperature_from_the_elastic_constants_in_K": 450, "least_lattice_thermal_conductivity_at_300_K_by_Cahill's_model_in_W/(m_K)": 1.02, "lattice_thermal_conductivity_at_300_K_by_Slack's_formula_in_W/(m_K)": null}, "structure": {"cell": {"a": 3.87}, "sites": [["Rh", "4a", 0, 0, 0]], "relaxed_in": "LAK", "starting_structure": "a measured one from the Crystallography Open Database"}, "notes_on_the_results": {"notes": ["Sound, from the elastic constants by VASP's LAK: in a polycrystal 5.81 km/s lengthwise and 3.33 in shear, from a bulk modulus of 223 GPa, a shear modulus of 131 GPa and a density of 11.79 g/cm³. Its acoustic impedance is 68.5 MRayl.", "The three waves' speeds in km/s are 5.49, 3.66 and 3.66 along a. Over all directions they range from 2.89 to 6.07.", "Debye temperature: 450 K, from a mean speed of 3.69 km/s, which is over the single crystal's directions and weights the slowest waves most.", "Cahill's model gives 1.02 W/(m K) at 300 K for the conductivity that its lattice would have as a glass, which is roughly the least that it could have.", "In LAK it is a metal, whose electrons carry and scatter heat, so Slack's estimate is left out."]}, "run_times": {"this_calculation": ["The learned potential PET-OMat, finite-difference Hessian to precondition DFT's relaxation, 2 runs (1 atom): 1 s each on 4 vCPUs (Intel Xeon).", "VASP, LAK relaxation in a fixed cell for the elastic constants, 2 runs (1 atom, 30×30×30 k-mesh, 1 step): 3.1 to 3.4 min each on 16 vCPUs.", "Together these used 1.7 vCPU-hours."]}}